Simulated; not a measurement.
{"formula": "PtAu", "space_group": "R-3m", "property": "relaxed structure and formation energy", "method": {"name": "r²SCAN", "program": "dft", "known_error": "On alloys and other crystals with few anions or none in our tests, it missed measured formation enthalpies by 0.05 eV per atom and volumes by 1.5% on average. Its competing phases and elements may have used any of our builds. Put on one zero, their energies agreed within 0.13 meV per atom in nine of ten, but about one magnetic run in fifty ended in another state."}, "notes": ["A learned potential took the relaxation's first steps, and DFT finished it. No distortion of lower symmetry was looked for, except any that an order of spins or orbitals brings, so the crystal may be unstable against one.", "The values with spin–orbit coupling rest on a further run, with no atom moved. All the others leave it out.", "The hull is built from a list of measured and predicted phases of these elements, in the same method. Most of those were relaxed by a learned potential and then loosely by DFT, which in a few left the potential's cell as it was.", "In our tests the cohesive energies of 22 transition metals missed by 0.4 eV per atom on average, and a compound carries its elements' errors in proportion.", "The states at the Fermi level are averaged over about 0.1 eV.", "The formation energy is relative to fcc Pt and fcc Au.", "The relaxed crystal is itself among the listed phases, one from the Materials Project."], "caution": "Some of these results are doubtful; see the notes after them.", "structure": {"cell": {"a": 2.823, "c": 14.176}, "sites": [["Pt", "3a", 0, 0, 0], ["Au", "3b", 0, 0, 0.5]], "relaxed_in": "r²SCAN", "before_relaxation": {"source": "a calculated one from the Materials Project", "space_group": "R-3m", "cell": {"a": 2.819, "c": 14.26}, "sites": [["Pt", "3a", 0, 0, 0], ["Au", "3b", 0, 0, 0.5]]}}, "values": {"formation_energy_eV_per_atom": 0.024, "energy_above_hull_meV_per_atom": 24, "cohesive_energy_eV_per_atom": 4.53, "band_gap_eV": 0.0, "states_at_fermi_level_per_eV_per_atom": 0.47, "unenhanced_sommerfeld_coefficient_mJ_per_K2_per_mol_of_atoms": 1.11, "density_g_per_cm3": 19.96, "volume_Å3_per_atom": 16.31, "magnetic_order": "none", "formation_energy_with_spin_orbit_eV_per_atom": 0.018, "band_gap_with_spin_orbit_eV": 0.0, "states_at_fermi_level_with_spin_orbit_per_eV_per_atom": 0.51, "dimensions_of_bonding": 3, "is_polar": false, "nearest_neighbours_Å": {"Au–Au": 2.82, "Pt–Pt": 2.82}, "neighbours": {"Pt": "6 Pt at 2.82 Å and 6 Au at 2.87 Å [cuboctahedron]", "Au": "6 Au at 2.82 Å and 6 Pt at 2.87 Å [cuboctahedron]"}, "lowest_mixture_of_other_formulas": [{"formula": "Au", "share_of_atoms": 0.5}, {"formula": "Pt", "share_of_atoms": 0.5}], "energy_above_that_mixture_meV_per_atom": 24}, "measured": ["Measured on Au0.5Pt0.5 (alloy): band gap 0 eV (metallic, no gap)."], "notes_on_the_results": {"notes": ["Learned potentials relaxed some other structures of this formula and put them higher, and DFT didn't calculate them, so one may still be lower. The nearest is in space group P-6m2, and is estimated to lie about 25 meV per atom higher.", "No lower state came from starting with parallel spins. The first, coarse run had moments, which died in the relaxation."]}, "run_times": {"relaxation_and_ground_state": ["r²SCAN single point, 4 runs (2 atoms): from 3 s (1,728 k-points, spin-polarised, light settings) to 6 s (256 k-points, spin-polarised) on 4 vCPUs, summing to 18 s.", "r²SCAN relaxation (2 atoms, 2,916 k-points, spin-polarised, 5 steps): 20 s on 16 vCPUs (Intel Xeon).", "r²SCAN relaxation, 2 runs (2 atoms): 11 s (2,916 k-points, spin-polarised, 5 steps) and 17 s (6,912 k-points, 7 steps) on 4 vCPUs.", "r²SCAN single point with band energies (2 atoms, 1,372 k-points, bands at 663 k-points): 7 s on 4 vCPUs (Intel Xeon 6975P-C).", "r²SCAN single point with density of states (2 atoms, 4,000 k-points): 10 s on 4 vCPUs (Intel Xeon Platinum 8488C).", "r²SCAN+SOC single point with density of states (2 atoms, 4,000 k-points): 22 s on 4 vCPUs (AMD EPYC 9R45).", "Together these used 11 vCPU-minutes."]}}